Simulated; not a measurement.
{"formula": "La2Y2Ru", "space_group": "C2/m", "property": "relaxed structure and formation energy", "method": {"name": "r²SCAN", "program": "dft", "known_error": "On alloys and other crystals with few anions or none in our tests, it missed measured formation enthalpies by 0.05 eV per atom and volumes by 1.5% on average. Its competing phases and elements may have used any of our builds. Put on one zero, their energies agreed within 0.13 meV per atom in nine of ten, but about one magnetic run in fifty ended in another state."}, "notes": ["A learned potential took the relaxation's first steps, and DFT finished it. No distortion of lower symmetry was looked for, except any that an order of spins or orbitals brings, so the crystal may be unstable against one.", "The hull is built from a list of measured and predicted phases of these elements, in the same method. Most of those were relaxed by a learned potential and then loosely by DFT, which in a few left the potential's cell as it was.", "In our tests the cohesive energies of 22 transition metals missed by 0.4 eV per atom on average, and a compound carries its elements' errors in proportion.", "The states at the Fermi level are averaged over about 0.1 eV.", "A label such as La1 counts that element's sites, in the structure's order.", "The formation energy is relative to double hcp La, hcp Y (ferromagnetic in r²SCAN, unlike the real metal; the moments lower that metal by about 40 meV per Y atom) and hcp Ru.", "Our list of phases has no other structure of this formula, so none was compared."], "caution": "Some of these results are doubtful; see the notes after them.", "values": {"formation_energy_eV_per_atom": -0.173, "energy_above_hull_meV_per_atom": 66, "cohesive_energy_eV_per_atom": 4.65, "band_gap_eV": 0.0, "states_at_fermi_level_per_eV_per_atom": 0.93, "unenhanced_sommerfeld_coefficient_mJ_per_K2_per_mol_of_atoms": 2.2, "density_g_per_cm3": 5.75, "volume_Å3_per_atom": 32.17, "magnetic_order": "ferromagnetic", "kind_of_order_is_decided_in_this_method": true, "net_moment_μB_per_formula_unit": 0.48, "dimensions_of_bonding": 3, "is_polar": false, "nearest_neighbours_Å": {"La–Ru": 2.68, "Y–Ru": 2.78}, "neighbours": {"La1": "1 Ru at 2.68 Å, 7 Y at 3.69 to 3.83 Å and 1 La at 3.99 Å", "La2": "2 Ru at 2.77 Å (101° apart), 3 Y (1 at 3.57 and 2 at 3.64 Å) and 2 La at 3.66 Å", "Y1": "1 Ru at 2.78 Å, 3 La (2 at 3.64 and 1 at 3.76 Å) and 4 Y (2 at 3.70 and 2 at 3.79 Å)", "Y2": "2 Ru at 2.80 Å (99° apart), 7 La at 3.57 to 3.83 Å and 2 Y at 3.79 Å", "Ru": "3 La (1 at 2.68 and 2 at 2.77 Å) and 3 Y (1 at 2.78 and 2 at 2.80 Å)"}, "lowest_mixture_of_other_formulas": [{"formula": "La4Ru", "space_group": "I4_1/amd", "share_of_atoms": 0.5, "formation_energy_eV_per_atom": -0.244, "structure_is_from": "Alexandria"}, {"formula": "Y3Ru", "space_group": "Pnma", "share_of_atoms": 0.4, "formation_energy_eV_per_atom": -0.293, "structure_is_from": "the Materials Project"}, {"formula": "Y", "share_of_atoms": 0.1}], "energy_above_that_mixture_meV_per_atom": 66}, "structure": {"cell": {"a": 24.381, "b": 4.276, "c": 6.174, "beta": 91.12}, "sites": [["La", "4i", 0.0537, 0, 0.2608], ["La", "4i", 0.31, 0, 0.5478], ["Y", "4i", 0.1883, 0, 0.9751], ["Y", "4i", 0.4304, 0, 0.2276], ["Ru", "4i", 0.127, 0, 0.5897]], "relaxed_in": "r²SCAN", "before_relaxation": {"source": "a calculated one from the Alexandria database", "space_group": "C2/m", "cell": {"a": 24.211, "b": 4.344, "c": 6.074, "beta": 91.82}, "sites": [["La", "4i", 0.0524, 0, 0.2593], ["La", "4i", 0.3096, 0, 0.5373], ["Y", "4i", 0.1891, 0, 0.988], ["Y", "4i", 0.4304, 0, 0.2246], ["Ru", "4i", 0.1272, 0, 0.5954]]}}, "notes_on_the_results": {"notes": ["DFT often gives a metal weak moments that the real one lacks, so this one's may not be real."]}, "run_times": {"relaxation_and_ground_state": ["The learned potential PET-MAD, first guess at the structure, which DFT may not use (10 atoms): 14 s on 4 vCPUs (AMD EPYC).", "r²SCAN single point, 2 runs (10 atoms): 18 s (120 k-points, light settings) and 38 s (36 k-points, spin-polarised) on 4 vCPUs (Intel Xeon).", "r²SCAN single point, 12 runs (10 atoms): from 10 s (120 k-points, spin-polarised, light settings) to 52 s (336 k-points, spin-polarised) on 16 vCPUs (AMD EPYC), summing to 5.3 min.", "r²SCAN relaxation, 2 runs (10 atoms, 120 k-points): 17 s (6 steps) and 45 s (spin-polarised, 7 steps) on 16 vCPUs (AMD EPYC).", "r²SCAN single point with band energies (10 atoms, 336 k-points, bands at 204 k-points, spin-polarised): 68 s on 16 vCPUs (AMD EPYC).", "Together these used 2.1 vCPU-hours."]}}